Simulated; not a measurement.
{"formula": "C13H19NO2", "space_group": "P-1", "property": "effective masses", "method": {"name": "r²SCAN+rVV10 without spin–orbit coupling or phonons, as the bare bands' conductivity masses, averaged over each edge's carriers at 300 K", "program": "The DFT code and BoltzTraP2 26.3.1"}, "notes": ["A carrier's mass is the harmonic mean over directions.", "The distance to the next band is the least at one k-point, among the states within 0.1 eV of the edge.", "A density-of-states mass gives the effective density of states at 300 K, and can lie under the conductivity mass where a band isn't parabolic.", "Values are capped at 50 mₑ. A heavier mass is only rough, and the interpolation's noise can make it far too light.", "Coordinates of k are in the reciprocal axes of the conventional cell.", "The remaining notes are on the crystal's structure and ground state.", "In a crystal of molecules, the gap in r²SCAN+rVV10 was typically 35 to 45% narrower than by G₀W₀ in our tests."], "structure": {"cell": {"a": 5.38, "b": 10.307, "c": 10.539, "alpha": 105.39, "beta": 98.37, "gamma": 91.24}, "sites": [["C", "2i", 0.0268, 0.2318, 0.3704], ["C", "2i", 0.1141, 0.3064, 0.9888], ["C", "2i", 0.1905, 0.1669, 0.9888], ["C", "2i", 0.2144, 0.7188, 0.6851], ["C", "2i", 0.2189, 0.5691, 0.67], ["C", "2i", 0.3489, 0.3078, 0.8047], ["C", "2i", 0.3818, 0.1595, 0.7852], ["C", "2i", 0.3959, 0.682, 0.3716], ["C", "2i", 0.4165, 0.1272, 0.9194], ["C", "2i", 0.4003, 0.8859, 0.2895], ["C", "2i", 0.4191, 0.8354, 0.4131], ["C", "2i", 0.4367, 0.5312, 0.7607], ["C", "2i", 0.4545, 0.3818, 0.7363], ["H", "2i", -0.0076, 0.8769, 0.6442], ["H", "2i", 0.0262, 0.0973, 0.9399], ["H", "2i", 0.0756, 0.2825, 0.477], ["H", "2i", 0.038, 0.5334, 0.6881], ["H", "2i", 0.1455, 0.4624, 0.9111], ["H", "2i", 0.1823, 0.2562, 0.3226], ["H", "2i", 0.2076, 0.1035, 0.7257], ["H", "2i", 0.1968, 0.647, 0.3364], ["H", "2i", 0.225, 0.1641, 0.0927], ["H", "2i", 0.2285, 0.5209, 0.5645], ["H", "2i", 0.2239, 0.8439, 0.2236], ["H", "2i", 0.2748, 0.8753, 0.4735], ["H", "2i", 0.3869, 0.4256, 0.2556], ["H", "2i", 0.4169, 0.5802, 0.8638], ["H", "2i", 0.3988, 0.129, 0.5243], ["H", "2i", 0.3999, 0.9956, 0.3128], ["H", "2i", 0.4414, 0.0196, 0.9028], ["H", "2i", 0.4127, 0.8175, 0.0183], ["H", "2i", 0.4533, 0.6431, 0.4582], ["O", "2i", 0.0243, 0.6342, 0.933], ["O", "2i", 0.3988, 0.7951, 0.7369], ["N", "2i", 0.2004, 0.3659, 0.9021]], "relaxed_in": "r²SCAN+rVV10", "starting_structure": "a measured one from the Crystallography Open Database"}, "values": {"electron_mass_mₑ": 7.9, "electron_masses_by_direction_mₑ": {"along a": 3.0, "at 6° from b": 33, "at 6° from the normal to the ab plane": "over 50"}, "electron_density_of_states_mass_mₑ": 9.3, "effective_density_of_conduction_states_at_300_K_per_cm3": 7.1e+20, "conduction_bottom_at": "zone-boundary point k = (0.5, 0, −0.5)", "distance_to_the_next_conduction_band_eV": 0.01, "hole_mass_mₑ": 20, "hole_masses_by_direction_mₑ": {"along a": 9.2, "along b": 24, "normal to the ab plane": "over 50"}, "hole_density_of_states_mass_mₑ": 10, "effective_density_of_valence_states_at_300_K_per_cm3": 8.3e+20, "valence_top_at": "zone-boundary point k = (0.5, 0, −0.5)", "distance_to_the_next_valence_band_eV": 0.08}, "ground_state": {"method": "r²SCAN+rVV10", "program": "dft", "energy_above_hull_meV_per_atom": 109, "magnetic_order": "none"}, "notes_on_the_results": {"notes": ["Electrons, whose edge lies at the zone-boundary point k = (0.5, 0, −0.5): 2.95 mₑ along a, 33.4 at 6° from b and 97 at 6° from the normal to the ab plane, with a harmonic mean of 7.92. Their density-of-states mass, with all bands and valleys, is 9.26 mₑ. At the edge's own wavevector, the next band lies 0.02 eV higher. Among the states within 0.1 eV of the edge, that vertical distance falls to about 0.01 eV.", "Holes, whose edge lies at the zone-boundary point k = (0.5, 0, −0.5): 9.15 mₑ along a, 24.5 along b and 770 normal to the ab plane, with a harmonic mean of 19.8. Their density-of-states mass, with all bands and valleys, is 10.3 mₑ. At the edge's own wavevector, the next band lies 0.12 eV lower. Among the states within 0.1 eV of the edge, that vertical distance falls to about 0.08 eV.", "The remaining notes are on the crystal's structure and ground state.", "Its volume ends 5% smaller than in the measured structure from which it began. The calculation leaves out thermal and zero-point expansion."], "on_the_method": {"known_error": "We have no test on crystals of molecules or on bands as narrow as its electrons' and holes', whose masses depend strongly on the functional, and whose real carriers often hop as small polarons."}}, "run_times": {"this_property": ["r²SCAN+rVV10 single point with band energies, 5 runs (70 atoms, 20 k-points): from 12 s (bands at 1 k-point) to 89 s (bands at 320 k-points) on 16 vCPUs (Intel Xeon), summing to 4.6 min.", "BoltzTraP2, band interpolation and Boltzmann transport (70 atoms, 4 bands, 258 irreducible k-points): 3 s on 4 vCPUs (Intel Xeon).", "Together these used 74 vCPU-minutes."]}}